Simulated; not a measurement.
{"series": "Core levels of the products of the adsorption of the compounds MF3 on bare Rh(111)", "what_changes": "the central atom M", "about": "These values are gathered from the members' own records, and the series may have further members that aren't given here. A pair of members is compared in the methods that have both. The methods disagree on it if two put it in opposite orders, each by more than any stated margin, and it's otherwise too close to tell if one is within that margin. Signs are counted likewise. A percentage is null where the mean size is within the margin. Agreement between methods doesn't show that they're right.", "quantities": [{"quantity": "F 1s binding energy from the Fermi level, in eV", "methods_and_checks": ["Plane-wave PAW DFT in VASP 6.6.1, as the difference of total energies with and without a core hole, corrected on a surface for the hole's periodic images. Each functional takes the same structure, which r²SCAN+rVV10 in our DFT code relaxed, mostly from a learned potential's proposal. Each element's binding energies are tied to one measured line, so the functionals' agreement on their size shows little, and it's their changes between members that test them. The runs have a frozen core, and on our test molecules r²SCAN's 2p shifts of Al, Si, P and S were on average 6 to 7% larger than all-electron PySCF's, by up to 0.6 eV, and some metals' were off by as large a share or more. A small shift whose initial- and final-state parts nearly cancel can be off by a larger one. A member with unlike atoms of an element gives the sort that its note names. Unless the quantity names an element, that atom can be of another element from one member to the next, as the one that binds comes first. Outside metals each face has its own zero, its vacuum level, so a change of binding energy between faces includes that of their potentials, and spectra wouldn't show it as it stands. Members can differ in their site and coverage, and their own records have the known errors."], "members": [{"member": "NF3", "note": "1s of F, bonded to 3 Rh of the surface; its sort is unchecked against measurements", "r²SCAN": 682.63, "RPBE": 682.67, "PBEsol": 682.79}, {"member": "ClF3", "note": "1s of F, bonded to 3 Rh of the surface; its sort is unchecked against measurements", "r²SCAN": 682.62, "RPBE": 682.67, "PBEsol": 682.79}], "agreement": {"margin": 0.1, "all methods": {"on_each_member's_sign": {"agree": 2, "disagree": 0}, "on_each_pair's_order": {"agree": 0, "disagree": 0, "too_close_to_tell": 1}}, "RPBE against r²SCAN": {"on_each_member's_sign": {"agree": 2, "disagree": 0}, "on_each_pair's_order": {"agree": 0, "disagree": 0, "too_close_to_tell": 1}, "mean_difference": 0.045, "mean_absolute_difference_as_percent_of_the_mean_size": 0.0, "mean_absolute_difference_in_changes_between_members_as_percent_of_their_mean_size": null}, "PBEsol against r²SCAN": {"on_each_member's_sign": {"agree": 2, "disagree": 0}, "on_each_pair's_order": {"agree": 0, "disagree": 0, "too_close_to_tell": 1}, "mean_difference": 0.165, "mean_absolute_difference_as_percent_of_the_mean_size": 0.0, "mean_absolute_difference_in_changes_between_members_as_percent_of_their_mean_size": null}}}, {"quantity": "shift of the named atom's line from the free molecule's, in eV", "methods_and_checks": ["Plane-wave PAW DFT in VASP 6.6.1, as the difference of total energies with and without a core hole, corrected on a surface for the hole's periodic images. Each functional takes the same structure, which r²SCAN+rVV10 in our DFT code relaxed, mostly from a learned potential's proposal. Each element's binding energies are tied to one measured line, so the functionals' agreement on their size shows little, and it's their changes between members that test them. The runs have a frozen core, and on our test molecules r²SCAN's 2p shifts of Al, Si, P and S were on average 6 to 7% larger than all-electron PySCF's, by up to 0.6 eV, and some metals' were off by as large a share or more. A small shift whose initial- and final-state parts nearly cancel can be off by a larger one. A member with unlike atoms of an element gives the sort that its note names. Unless the quantity names an element, that atom can be of another element from one member to the next, as the one that binds comes first. Outside metals each face has its own zero, its vacuum level, so a change of binding energy between faces includes that of their potentials, and spectra wouldn't show it as it stands. Members can differ in their site and coverage, and their own records have the known errors."], "members": [{"member": "NF3", "note": "1s of F, bonded to 3 Rh of the surface; counted from free NF3's F bonded to N; its sort is unchecked against measurements", "r²SCAN": -7.03, "RPBE": -6.95, "PBEsol": -6.69}, {"member": "ClF3", "note": "2p3/2 of Cl, bonded to 3 Rh of the surface; counted from free ClF3's Cl bonded to 3 F; its sort is unchecked against measurements", "r²SCAN": -9.08, "RPBE": -8.85, "PBEsol": -8.57}], "agreement": {"margin": 0.1, "all methods": {"on_each_member's_sign": {"agree": 2, "disagree": 0}, "on_each_pair's_order": {"agree": 1, "disagree": 0}}, "RPBE against r²SCAN": {"on_each_member's_sign": {"agree": 2, "disagree": 0}, "on_each_pair's_order": {"agree": 1, "disagree": 0}, "mean_difference": 0.155, "mean_absolute_difference_as_percent_of_the_mean_size": 1.9, "mean_absolute_difference_in_changes_between_members_as_percent_of_their_mean_size": 7.3}, "PBEsol against r²SCAN": {"on_each_member's_sign": {"agree": 2, "disagree": 0}, "on_each_pair's_order": {"agree": 1, "disagree": 0}, "mean_difference": 0.425, "mean_absolute_difference_as_percent_of_the_mean_size": 5.3, "mean_absolute_difference_in_changes_between_members_as_percent_of_their_mean_size": 8.3}}}, {"quantity": "shift from the substrate's own line, of a surface atom that the species has changed, in eV", "methods_and_checks": ["Plane-wave PAW DFT in VASP 6.6.1, as the difference of total energies with and without a core hole, corrected on a surface for the hole's periodic images. Each functional takes the same structure, which r²SCAN+rVV10 in our DFT code relaxed, mostly from a learned potential's proposal. Each element's binding energies are tied to one measured line, so the functionals' agreement on their size shows little, and it's their changes between members that test them. The runs have a frozen core, and on our test molecules r²SCAN's 2p shifts of Al, Si, P and S were on average 6 to 7% larger than all-electron PySCF's, by up to 0.6 eV, and some metals' were off by as large a share or more. A small shift whose initial- and final-state parts nearly cancel can be off by a larger one. A member with unlike atoms of an element gives the sort that its note names. Unless the quantity names an element, that atom can be of another element from one member to the next, as the one that binds comes first. Outside metals each face has its own zero, its vacuum level, so a change of binding energy between faces includes that of their potentials, and spectra wouldn't show it as it stands. Members can differ in their site and coverage, and their own records have the known errors."], "members": [{"member": "NF3", "note": "3d5/2 of surface Rh bonded to 9 Rh, and to N of the species; its sort is unchecked against measurements", "r²SCAN": 0.06, "RPBE": 0.03, "PBEsol": 0.01}, {"member": "ClF3", "note": "3d5/2 of surface Rh bonded to 9 Rh, and to F of the species; its sort is unchecked against measurements", "r²SCAN": -0.31, "RPBE": -0.32, "PBEsol": -0.31}], "agreement": {"margin": 0.1, "all methods": {"on_each_member's_sign": {"agree": 1, "disagree": 0, "too_close_to_tell": 1}, "on_each_pair's_order": {"agree": 1, "disagree": 0}}, "RPBE against r²SCAN": {"on_each_member's_sign": {"agree": 1, "disagree": 0, "too_close_to_tell": 1}, "on_each_pair's_order": {"agree": 1, "disagree": 0}, "mean_difference": -0.02, "mean_absolute_difference_as_percent_of_the_mean_size": 10.8, "mean_absolute_difference_in_changes_between_members_as_percent_of_their_mean_size": 5.4}, "PBEsol against r²SCAN": {"on_each_member's_sign": {"agree": 1, "disagree": 0, "too_close_to_tell": 1}, "on_each_pair's_order": {"agree": 1, "disagree": 0}, "mean_difference": -0.025, "mean_absolute_difference_as_percent_of_the_mean_size": 13.5, "mean_absolute_difference_in_changes_between_members_as_percent_of_their_mean_size": 13.5}}}]}